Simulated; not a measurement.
{"formula": "MgPt5Ge", "space_group": "P4/mmm", "property": "surface energy and work function", "of": {"face": "(1 1 2)", "termination": "2 Pt, with MgPtGe at 0.13 Å beneath it as cut"}, "method": {"name": "r²SCAN on a slab", "program": "dft", "known_error": "In our r²SCAN tests, work functions were 0.2 eV too low on average and up to 0.7 (37 faces of 16 crystals), and five elements' mean surface energies within 21% of measurement; compounds' are untested."}, "notes": ["The surface stress is rough: in our test on one face of a metal, it went from 0.8 to 1.9 N/m with the mesh and the thickness.", "The cut breaks 19.8 Pt–Pt (2.78 to 3.16 Å), 11.9 Mg–Pt (2.78 to 2.81 Å) and 7.9 Pt–Ge (2.52 Å) bonds per nm², for the two new faces together.", "The slab is bare and stoichiometric. A learned potential (PET-OMat) chose its cut and starting positions, from which r²SCAN relaxed it. A reconstruction may have been missed, and no other thickness was tried.", "The values leave out spin–orbit coupling."], "values": {"surface_energy_J_per_m2": 1.55, "work_function_eV": 5.1, "tensile_surface_stress_averaged_over_directions_N_per_m": 2.4, "outer_atoms_move_out_from_slab_middle_A": {"Pt": -0.08}}, "structure": {"cell": {"a": 3.93, "c": 7.179}, "sites": [["Mg", "1a", 0, 0, 0], ["Pt", "1c", 0.5, 0.5, 0], ["Pt", "4i", 0, 0.5, 0.2798], ["Ge", "1d", 0.5, 0.5, 0.5]], "relaxed_in": "r²SCAN", "starting_structure": "a calculated one from the Alexandria database", "slab": {"atoms": 35, "thickness_A": 11.0, "surface_cell": {"a": 5.56, "b": 9.08, "gamma": 90.0}}}, "ground_state": {"method": "r²SCAN", "program": "dft", "energy_above_hull_meV_per_atom": 0, "magnetic_order": "none"}, "run_times": {"this_property": ["The learned potential PET-OMat, first guess at the structure, which DFT may not use (7 atoms): 6 s on 4 vCPUs (AMD EPYC).", "The learned potential PET-OMat, screening and relaxations of candidate slabs, 3 runs (at most 112 atoms): from 48 s (1 face) to 2.5 min (13 faces) on 16 vCPUs, summing to 4.3 min.", "r²SCAN relaxation in a fixed cell, 4 runs (cell with vacuum): from 20 s (28 atoms, 49 k-points, 4 steps) to 2.1 min (56 atoms, 30 k-points, 5 steps) on 16 vCPUs (Intel Xeon), summing to 5.4 min.", "r²SCAN single point, 6 runs: from 23 s (14 atoms, 10×10×10 k-mesh) to 2.5 min (35 atoms, 60 k-points, cell with vacuum) on 16 vCPUs (Intel Xeon), summing to 7.2 min.", "r²SCAN single point, 2 runs (7 atoms): 60 s (1,904 k-points) and 82 s (1,800 k-points) on 4 vCPUs (Intel Xeon).", "Together these used 4.7 vCPU-hours.", "These runs were for 4 cuts of its faces together."]}}